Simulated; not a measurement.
{"formula": "LiLuCu2As2", "space_group": "P-3m1", "property": "plasma frequency and Fermi velocity", "method": {"name": "r²SCAN", "program": "The DFT code and BoltzTraP2 26.3.1", "known_error": "In our tests on 28 metals, its plasma frequencies missed the measured ones by 13% in the median and were mostly too high, most of all in the magnets Fe and FeSn, at 1.7 and 2.6 times the measured."}, "notes": ["BoltzTraP2 interpolated the bands from 664 irreducible k-points. The sums over the Fermi surface are at 300 K, without spin–orbit coupling. The plasma frequency is Drude's, unscreened. All electrons are taken to have one mean free path λ, which isn't calculated. Correlations that make electrons heavier are left out."], "caution": "Some of these results are doubtful; see the notes after them.", "values": {"plasma_frequency_eV": 1.46, "rms_fermi_velocity_1e5_m_per_s": 5.5, "resistivity_times_mean_free_path_1e-16_ohm_m2": 132, "lowest_plasma_frequency_eV": 1.45, "highest_plasma_frequency_eV": 1.48, "resistivity_times_mean_free_path_along_best_axis_1e-16_ohm_m2": 129, "resistivity_times_mean_free_path_along_worst_axis_1e-16_ohm_m2": 134}, "structure": {"cell": {"a": 4.077, "c": 6.641}, "sites": [["Li", "1a", 0, 0, 0], ["Lu", "1b", 0, 0, 0.5], ["Cu", "2d", "1/3", "2/3", 0.1709], ["As", "2d", "1/3", "2/3", 0.7533]], "relaxed_in": "r²SCAN", "starting_structure": "a calculated one, made by putting other elements into a structure from the Materials Project or the Crystallography Open Database and relaxing it with the learned potential PET-OMat"}, "ground_state": {"method": "r²SCAN", "program": "dft", "energy_above_hull_meV_per_atom": 28, "magnetic_order": "none"}, "notes_on_the_results": {"notes": ["The plasma frequency is 1.45 eV in the ab plane and 1.48 along c, with a root mean square of 1.46. On their own k-mesh, these sums have 0.043 states per eV and atom at the Fermi level.", "The resistivity times λ is 134 × 10⁻¹⁶ Ω m² in the ab plane and 129 along c, with a harmonic mean of 132.", "In this method it has few carriers, whose number rests on a slight overlap of the bands, so these figures are only rough."]}, "run_times": {"this_property": ["r²SCAN single point with band energies, 4 runs (6 atoms, 576 k-points): from 16 s (bands at 101 k-points) to 26 s (bands at 320 k-points) on 4 vCPUs (Intel Xeon), summing to 81 s.", "r²SCAN single point with band energies (6 atoms, 576 k-points, bands at 664 k-points): 17 s on 16 vCPUs (Intel Xeon).", "BoltzTraP2, band interpolation and Boltzmann transport, 3 runs (6 atoms, 4 bands): from 3 s (101 irreducible k-points) to 9 s (664 irreducible k-points) on 4 vCPUs (AMD EPYC), summing to 15 s.", "Together these used 11 vCPU-minutes."]}}